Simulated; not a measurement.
{"formula": "CrFe7", "space_group": "Fm-3m", "property": "magnetic ground state among collinear orders", "method": {"name": "r²SCAN", "program": "dft", "known_error": "On metals of V to Ni other than oxides and halides in our tests, it told rightly whether a magnet has a net moment or is an antiferromagnet in 82 of 96, made strong magnets' net moments 14% too large on average, and gave moments to 13 of 22 that have no magnetic order. Its competing phases and elements may have used any of our builds. Put on one zero, their energies agreed within 0.13 meV per atom in nine of ten, but about one magnetic run in fifty ended in another state."}, "notes": ["The moments are spins alone, and a site's is that within a sphere whose radius is about 0.4 of its atom's shortest bond.", "A label such as Fe1 counts that element's sites, in the structure's order.", "Moments that are too large can reverse the polarisation's sign, as they do in iron.", "r²SCAN puts the magnetic metals Cr, Fe and Co too low in energy beside many of their compounds, so one that has been made can seem unstable, most of all where that element is among its competing phases.", "In our tests r²SCAN made most magnetic metals' net moments too large, a few by over half. A weak moment can be several times too large, and even a large one may not be real."], "caution": "Some of these results are doubtful; see the notes after them.", "structure": {"cell": {"a": 7.3}, "sites": [["Cr", "4a", 0, 0, 0], ["Fe", "4b", 0.5, 0.5, 0.5], ["Fe", "24d", 0, 0.25, 0.25]], "relaxed_in": "r²SCAN", "starting_structure": "a calculated one from the Alexandria database"}, "values": {"magnetic_order": "ferrimagnetic", "kind_of_order_is_decided_in_this_method": true, "net_moment_μB_per_formula_unit": 15.43, "magnetisation_T": 1.85, "site_moments_μB": {"Cr": -3.08, "Fe1": 3.03, "Fe2": 2.75}, "spin_polarisation_at_fermi_level_percent": -81, "list_of_orders": [{"order": "the ground state's order (spins opposed in all of the Cr–Fe2 pairs at 2.58 Å and none of the Fe1–Fe2 pairs at 2.58 Å)", "energy_meV_per_magnetic_atom": 0}, {"order": "spins opposed in all of the Cr–Fe2 pairs at 2.58 Å and all of the Fe1–Fe2 pairs at 2.58 Å", "energy_meV_per_magnetic_atom": 101}, {"order": "spins opposed in 5/6 of the Cr–Fe2 pairs at 2.58 Å and 1/6 of the Fe1–Fe2 pairs at 2.58 Å", "energy_meV_per_magnetic_atom": 126}]}, "ground_state": {"method": "r²SCAN", "program": "dft", "energy_above_hull_meV_per_atom": 160}, "notes_on_the_results": {"notes": ["By their coarse meshes of k-points, the list's energies can be several meV off.", "The polarisation is averaged over about 0.1 eV, and is negative since it favours the minority spin.", "Another structure of this formula, one from Alexandria in space group I4/mmm, lies 129 meV per atom below the crystal.", "Spins are opposed in all of the Cr–Fe2 pairs at 2.58 Å and in none of the Fe1–Fe2 pairs at 2.58 Å.", "This is the lowest state found from 20 collinear starts. The list's distances and energies, per Cr or Fe atom, are from rougher runs with fewer k-points, on the structure relaxed from parallel spins. Some spins of a parallel start turned over by themselves, so there is no relaxed parallel state to compare with. The list leaves out further states, from +167 up."]}}